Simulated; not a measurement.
{"formula": "Cd3BeTe4", "space_group": "P-43m", "property": "electronic permittivity and Born charges", "method": {"name": "HSE06 perturbation theory, with the ions held, on the structure from r²SCAN+rVV10", "program": "dft", "known_error": "In our tests of HSE06 on 19 crystals without moments, the electronic permittivity was typically 2% from the measured one, and at worst 35% too low."}, "notes": ["The indices and the reflectance, at normal incidence, hold well below the gap and above the vibrations, and the polarisability is by Clausius and Mossotti's relation.", "Tensors have x along a and y in the plane of a and b, and a Born tensor is that of the atom at its site's listed position, with a row for each direction of the field.", "The structure's stability wasn't tested in HSE06.", "The values leave out spin–orbit coupling.", "The remaining notes are on the crystal's structure and ground state.", "The gap in r²SCAN+rVV10 is typically 20 to 30% too narrow, by our tests.", "With spin–orbit coupling a gap in r²SCAN+rVV10 is usually too narrow, so it needn't be nearer the real one than the gap without."], "structure": {"cell": {"a": 6.294}, "sites": [["Cd", "3c", 0, 0.5, 0.5], ["Be", "1a", 0, 0, 0], ["Te", "4e", 0.2278, 0.2278, 0.2278]], "relaxed_in": "r²SCAN+rVV10", "starting_structure": "a calculated one, made by putting other elements into a structure from the Materials Project or the Crystallography Open Database and relaxing it with the learned potential PET-OMat"}, "values": {"electronic_permittivity": 7.08, "refractive_index": 2.66, "principal_refractive_indices": [2.661, 2.661, 2.661], "birefringence": 0.0, "reflectance_below_the_gap": 0.206, "electronic_polarisability_Å3_per_formula_unit": 39.9, "electronic_permittivity_tensor": [[7.08, 0, 0], [0, 7.08, 0], [0, 0, 7.08]], "born_charges_e": [{"site": "Cd", "mean": 2.17, "tensor": [[1.76, 0, 0], [0, 2.38, 0], [0, 0, 2.38]]}, {"site": "Be", "mean": 1.63}, {"site": "Te", "mean": -2.04, "tensor": [[-2.04, -0.11, -0.11], [-0.11, -2.04, -0.11], [-0.11, -0.11, -2.04]]}]}, "ground_state": {"method": "r²SCAN+rVV10", "program": "dft", "energy_above_hull_meV_per_atom": 30, "magnetic_order": "none"}, "run_times": {"this_property": ["HSE06 single point (8 atoms, 3×3×3 k-mesh): 15 s on 16 vCPUs (AMD EPYC).", "HSE06 DFPT permittivity and Born charges with their ground state (8 atoms, 3×3×3 k-mesh, 10×10×10 k-mesh for the field's response in a reduced basis, 2×2×2 k-mesh for the exact exchange in that response): 11 min on 16 vCPUs (AMD EPYC).", "Together these used 3.0 vCPU-hours."]}}